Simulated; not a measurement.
{"series": "Exchange of hydroxide, oxide or water for C₉H₇NO, to give Ge(IV) with 1 × 8-hydroxyquinolinate, at a net charge of q", "what_changes": "the net charge q, by protons", "about": "These values are gathered from the members' own records, and the series may have further members that aren't given here. A pair of members is compared in the methods that have both. The methods disagree on it if two put it in opposite orders, each by more than any stated margin, and it's otherwise too close to tell if one is within that margin. Signs are counted likewise. A percentage is null where the mean size is within the margin. Agreement between methods doesn't show that they're right.", "quantities": [{"quantity": "log₁₀ K of exchange, with 12 outer waters", "methods_and_checks": ["Single points in def2-TZVPD and SMD water, with any CCSD(T) in a local approximation (DLPNO) and near its basis limit, on B3LYP-D4's structures and vibrations of the lowest forms that a learned potential proposed, at 25 °C. Any CCSD(T) has ωB97M-V's outer waters. All methods share their arrangements, which scatter by about 6 kJ/mol a solute, so small differences between members may be chance. We found too few measured constants of this sort to check it. As a rough guide, this is the check of our binding constants. Against 553 binding constants that were measured, or follow from measured constants, ωB97M-V's values with 12 outer waters were 2.5 powers of ten off on average (50% of their mean size), with a mean error of +1.8."], "members": [{"member": "q = 0", "note": "[Ge(OH)₄] + C₉H₇NO ⇌ [Ge(C₉H₆NO)(OH)₃] + H₂O.", "ωB97M-V": 6.3, "PBE0-D3(BJ)": 4.9, "r²SCAN-D4": 6.3, "CCSD(T)": 5.0}, {"member": "q = −1", "note": "[Ge(OH)₅]⁻ + C₉H₇NO ⇌ [Ge(C₉H₆NO)(OH)₄]⁻ + H₂O.", "ωB97M-V": 6.8, "PBE0-D3(BJ)": 6.8, "r²SCAN-D4": 7.5}, {"member": "q = −2", "note": "[Ge(OH)₆]²⁻ + C₉H₇NO ⇌ [Ge(C₉H₆NO)(OH)₅]²⁻ + H₂O.", "ωB97M-V": 2.9, "PBE0-D3(BJ)": 3.1, "r²SCAN-D4": 2.8}], "agreement": {"margin": 0.5, "all methods": {"on_each_member's_sign": {"agree": 3, "disagree": 0}, "on_each_pair's_order": {"agree": 2, "disagree": 0, "too_close_to_tell": 1}}, "PBE0-D3(BJ) against ωB97M-V": {"on_each_member's_sign": {"agree": 3, "disagree": 0}, "on_each_pair's_order": {"agree": 2, "disagree": 0, "too_close_to_tell": 1}, "mean_difference": -0.4, "mean_absolute_difference_as_percent_of_the_mean_size": 10.0, "mean_absolute_difference_in_changes_between_members_as_percent_of_their_mean_size": 41.0}, "r²SCAN-D4 against ωB97M-V": {"on_each_member's_sign": {"agree": 3, "disagree": 0}, "on_each_pair's_order": {"agree": 2, "disagree": 0, "too_close_to_tell": 1}, "mean_difference": 0.2, "mean_absolute_difference_as_percent_of_the_mean_size": 5.0, "mean_absolute_difference_in_changes_between_members_as_percent_of_their_mean_size": 20.5}}}, {"quantity": "log₁₀ K of exchange, with no outer waters", "methods_and_checks": ["Single points in def2-TZVPD and SMD water, with any CCSD(T) in a local approximation (DLPNO) and near its basis limit, on B3LYP-D4's structures and vibrations of the lowest forms that a learned potential proposed, at 25 °C. Each species' form was chosen by ωB97M-V, allowing for outer waters, and so needn't be its lowest without them, or in another method. We found too few measured constants of this sort to check it. As a rough guide, this is the check of our binding constants. Against 553 binding constants that were measured, or follow from measured constants, ωB97M-V's values with no outer waters were 9.3 powers of ten off on average (185% of their mean size), with a mean error of +9.3."], "members": [{"member": "q = 0", "note": "[Ge(OH)₄] + C₉H₇NO ⇌ [Ge(C₉H₆NO)(OH)₃] + H₂O.", "ωB97M-V": 1.4, "PBE0-D3(BJ)": 1.3, "r²SCAN-D4": 2.2, "LC-ωPBE-D3(BJ)": 1.7, "CCSD(T)": 0.1}, {"member": "q = −1", "note": "[Ge(OH)₅]⁻ + C₉H₇NO ⇌ [Ge(C₉H₆NO)(OH)₄]⁻ + H₂O.", "ωB97M-V": 2.7, "PBE0-D3(BJ)": 2.6, "r²SCAN-D4": 3.6, "LC-ωPBE-D3(BJ)": 2.9}, {"member": "q = −2", "note": "[Ge(OH)₆]²⁻ + C₉H₇NO ⇌ [Ge(C₉H₆NO)(OH)₅]²⁻ + H₂O.", "ωB97M-V": -0.1, "PBE0-D3(BJ)": 0.0, "r²SCAN-D4": 0.4, "LC-ωPBE-D3(BJ)": -0.3}], "agreement": {"margin": 0.5, "all methods": {"on_each_member's_sign": {"agree": 1, "disagree": 0, "too_close_to_tell": 2}, "on_each_pair's_order": {"agree": 3, "disagree": 0}}, "PBE0-D3(BJ) against ωB97M-V": {"on_each_member's_sign": {"agree": 2, "disagree": 0, "too_close_to_tell": 1}, "on_each_pair's_order": {"agree": 3, "disagree": 0}, "mean_difference": -0.0333, "mean_absolute_difference_as_percent_of_the_mean_size": 7.1, "mean_absolute_difference_in_changes_between_members_as_percent_of_their_mean_size": 7.1}, "r²SCAN-D4 against ωB97M-V": {"on_each_member's_sign": {"agree": 2, "disagree": 0, "too_close_to_tell": 1}, "on_each_pair's_order": {"agree": 3, "disagree": 0}, "mean_difference": 0.733, "mean_absolute_difference_as_percent_of_the_mean_size": 52.4, "mean_absolute_difference_in_changes_between_members_as_percent_of_their_mean_size": 14.3}, "LC-ωPBE-D3(BJ) against ωB97M-V": {"on_each_member's_sign": {"agree": 2, "disagree": 0, "too_close_to_tell": 1}, "on_each_pair's_order": {"agree": 3, "disagree": 0}, "mean_difference": 0.1, "mean_absolute_difference_as_percent_of_the_mean_size": 16.7, "mean_absolute_difference_in_changes_between_members_as_percent_of_their_mean_size": 17.9}}}, {"quantity": "the product's shortest bond from the centre to that ligand, in Å", "methods_and_checks": ["B3LYP-D4 in C-PCM water, with no outer waters. Each species' form was chosen by ωB97M-V, allowing for outer waters, and so needn't be its lowest without them, or in another method."], "members": [{"member": "q = 0", "note": "In [Ge(C₉H₆NO)(OH)₃].", "B3LYP-D4": 1.864}, {"member": "q = −1", "note": "In [Ge(C₉H₆NO)(OH)₄]⁻.", "B3LYP-D4": 1.998}, {"member": "q = −2", "note": "In [Ge(C₉H₆NO)(OH)₅]²⁻.", "B3LYP-D4": 2.016}]}]}